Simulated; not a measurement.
{"formula": "V6IrSb", "space_group": "Pm-3", "property": "orbital make-up of the electronic states", "method": {"name": "r²SCAN, with Löwdin's projections of the states", "program": "our DFT code", "known_error": "In our tests on 61 crystals, our DFT code and VASP agreed within 0.05 eV on a centre and 1 point on a share nine times in ten, but another choice of orbitals often changes a share by 10 to 60% of itself, and typically moves a centre by 0.1 eV, or by 0.3 for an early metal's d and 0.7 for a metal's p."}, "notes": ["Our DFT code projects the states on free atoms' orbitals, made orthogonal by Löwdin's method, and our own script averages over energy, so counts and shares are approximate.", "A shell's centre is the mean energy of the middle 80% of its filled states, over all its element's atoms, and its marks are the means around their 10% and 90% points. Its count includes its share of the bonds, so a formally empty shell has one too.", "Energies are from the Fermi level, and states are counted down to −12 eV, or −17 for V 3d, Sb 5s and Sb 5p. A shell may have gaps between its marks, so its centre is a mean and needn't be a level. Weight in a distant band can pull a mark far out, and the centre too.", "Densities of states are of both spins, and are converged to about 5%, except beside narrow peaks and in dips. Those at the Fermi level are averaged over about 0.1 eV, so beside a steep edge they take in its tail.", "The rest of the states lies in shells that aren't named, such as most elements' outer s, or in no orbital, as between the atoms. Most metals' empty p shells aren't projected on, so their neighbours' counts and shares take in part of that weight.", "These states are calculated without spin–orbit coupling, which would split Ir 5d and Sb 5p."], "structure": {"cell": {"a": 4.839}, "sites": [["V", "6f", 0.2403, 0, 0.5], ["Ir", "1a", 0, 0, 0], ["Sb", "1b", 0.5, 0.5, 0.5]], "relaxed_in": "r²SCAN", "starting_structure": "a calculated one from the Open Quantum Materials Database"}, "values": {"filled_shells": {"V 3d": {"electrons_per_atom": 4.0, "centre_eV": -1.8, "lower_mark_eV": -4.4, "upper_mark_eV": -0.4}, "Ir 5d": {"electrons_per_atom": 7.8, "centre_eV": -3.82, "lower_mark_eV": -4.6, "upper_mark_eV": -2.0}, "Sb 5s": {"electrons_per_atom": 1.4, "centre_eV": -11.3, "lower_mark_eV": -11.7, "upper_mark_eV": -7.6}, "Sb 5p": {"electrons_per_atom": 3.6, "centre_eV": -4.83, "lower_mark_eV": -6.3, "upper_mark_eV": -2.6}}, "states_at_the_fermi_level_per_eV_per_atom": 1.03, "mean_states_per_eV_per_atom_in_ranges_from_the_fermi_level": {"−1.5 to 0 eV": 1.19, "−0.3 to 0 eV": 0.98, "0 to 0.3 eV": 1.08, "0 to 1.5 eV": 0.96}, "shares_at_the_fermi_level_percent": {"V 3d": 81, "Ir 5d": 5, "Sb 5p": 2, "the rest": 12}, "states_at_the_fermi_level_per_eV_per_atom_of_its_element": {"V 3d": 1.11, "Ir 5d": 0.38, "Sb 5s": 0.035, "Sb 5p": 0.2}}, "ground_state": {"method": "r²SCAN", "program": "our DFT code", "energy_above_hull_meV_per_atom": 83, "magnetic_order": "none"}, "notes_on_the_results": {"notes": ["Within 1.5 eV of the Fermi level the density of states, per eV and atom and averaged over about 0.1 eV, is highest (1.99) at −1.25 eV. It stays above half of that from −1.93 to −0.83 eV, which reaches beyond those 1.5 eV. Within 1.5 eV of the Fermi level it is lowest (0.36) at +0.75 eV."]}, "run_times": {"this_property": ["Our DFT code, r²SCAN single point with density of states (8 atoms, 8×8×8 k-mesh, 14×14×14 k-mesh for the density of states): 32 s on 4 vCPUs (AMD EPYC)."]}}